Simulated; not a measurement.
{"formula": "Li2CdI4", "space_group": "I-4", "property": "effective masses", "method": {"name": "r²SCAN+rVV10 without spin–orbit coupling or phonons, as the bare bands' conductivity masses, averaged over each edge's carriers at 300 K", "program": "The DFT code and BoltzTraP2 26.3.1", "known_error": "In our tests against HSE06 with spin–orbit coupling, r²SCAN's mean masses were 8% off for the electrons of 12 semiconductors and 13% off for the holes of nine, which were mostly too light."}, "notes": ["A carrier's mass is the harmonic mean over directions.", "The distance to the next band is the least at one k-point, among the states within 0.1 eV of the edge.", "Spin–orbit coupling on its heavy atoms can change the masses markedly.", "Spin–orbit coupling splits a degenerate valence top, and can make the holes' density-of-states mass lighter.", "The remaining notes are on the crystal's structure and ground state.", "The gap of a halide in r²SCAN+rVV10 is typically 25 to 35% too narrow, by our tests.", "With spin–orbit coupling a gap in r²SCAN+rVV10 is usually too narrow, so it needn't be nearer the real one than the gap without."], "values": {"electron_mass_mₑ": 0.44, "electron_masses_by_direction_mₑ": {"in the ab plane": 0.39, "along c": 0.61}, "electron_density_of_states_mass_mₑ": 0.43, "effective_density_of_conduction_states_at_300_K_per_cm3": 7e+18, "conduction_bottom_at": "Γ", "distance_to_the_next_conduction_band_eV": 1.26, "hole_mass_mₑ": 1.3, "hole_masses_by_direction_mₑ": {"in the ab plane": 1.3, "along c": 1.5}, "hole_density_of_states_mass_mₑ": 3.3, "effective_density_of_valence_states_at_300_K_per_cm3": 1.5e+20, "valence_top_at": "Γ", "distance_to_the_next_valence_band_eV": 0.0}, "structure": {"cell": {"a": 6.277, "c": 12.663}, "sites": [["Li", "2a", 0, 0, 0], ["Li", "2c", 0, 0.5, 0.25], ["Cd", "2b", 0, 0, 0.5], ["I", "8g", 0.2365, 0.2555, 0.8683]], "relaxed_in": "r²SCAN+rVV10", "starting_structure": "a calculated one from the Open Quantum Materials Database"}, "ground_state": {"method": "r²SCAN+rVV10", "program": "dft", "energy_above_hull_meV_per_atom": 18, "magnetic_order": "none"}, "notes_on_the_results": {"notes": ["Two bands meet at the valence top, to within 5 meV."]}, "run_times": {"this_property": ["r²SCAN+rVV10 single point with band energies (7 atoms, 36 k-points, bands at 34 k-points): 11 s on 4 vCPUs (AMD EPYC).", "r²SCAN+rVV10 single point with band energies, 5 runs (7 atoms, 36 k-points): from 9 s (bands at 258 k-points) to 25 s (bands at 320 k-points) on 16 vCPUs, summing to 72 s.", "BoltzTraP2, band interpolation and Boltzmann transport (7 atoms, 4 bands, 578 irreducible k-points): 16 s on 4 vCPUs (Intel Xeon).", "Together these used 21 vCPU-minutes."]}}